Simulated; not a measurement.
{"what": "The passage of one Sc atom through monolayer h-BN with a Stone–Wales defect.", "series": ["Metals through monolayer h-BN with a Stone–Wales defect (the metal changes)", "Sc through openings in monolayer h-BN (the opening changes)", "Sc through sheets with a Stone–Wales defect (the sheet changes)"], "method": "Plane-wave PAW DFT in our DFT code, with a smooth cutoff about 510 eV, Gaussian smearing of 0.01 eV, a dipole correction and a search for lower electronic states at each minimum and top. Structures, and every value that names no other method, are from r²SCAN+rVV10 on Γ alone, at its own lattice constant. The values of HSE06+rVV10, rev-vdW-DF2, RPBE are single points at those structures, and not their own minima or saddles. HSE06's rVV10 has our DFT code's own fitted damping. RPBE has no dispersion. The periodic cell is neutral, with one guest, and the sheet free-standing, with no substrate, metal film or field. Energies are static, with no zero-point or thermal terms, and with collinear spin and no spin–orbit coupling.", "search": "The learned potential PET-MAD-S 1.6 proposed the structures: it dropped the atom on up to ten spots of each face (or of one, where they're alike) and put it at 16 random places in the sheet, all within 2.5 Å of the defect's middle, and relaxed 14 ways through, of which 1 had its minima relaxed in DFT. The minima and tops given here were then relaxed in r²SCAN+rVV10, with every atom free and the cell fixed, the tops by a climbing elastic band. The atom was also dropped into the widest channel in r²SCAN+rVV10 itself. The path is the lowest over all those hops, which may be joined through copies by symmetry. Hops that looked far lower than the highest weren't climbed. No path was tried on which the atom stays behind in place of one of the sheet's, so a lower route may exist.", "lab_check": "The barriers are unchecked, as we found no measured one for a metal's passage through a known opening. Against related measurements, mostly on supported sheets or bulk crystals, r²SCAN+rVV10 missed two of our marks. Taking a top under the free atom's energy plus 0.3 eV as passable, it gave 4 of 5 reported outcomes (3 of them inferred with DFT's help), but not the only one that was blocked, Au at bilayer silica. For K on graphene it gave a binding 46% (0.46 eV) stronger, and a height just over 7% lower, than those on graphite, against marks of 25% and 7%. It met our marks on 6 bond lengths in graphene's holes (1.2% off on average; 4 are EXAFS fits of N-doped carbon powders) and on adatoms' sites and magnetism (5 of 6 right, but not Co's site).", "known_errors": "The search can miss a lower path or minimum. A second one, with other random starts and twice the effort, moved 5 of 58 random cases' barriers by over 0.1 eV: one down by 0.4 eV (53%), and four up by 8 to 14%. Another learned potential led DFT to a barrier over 0.1 eV lower in 2 of 27 (by 4 to 5%), and to such a deeper minimum in 1 of 28 (by 7% of its binding). Cells about twice as large moved 10 barriers by 0.05 eV on average (1.5% of their mean, but 45% of the smallest), and their binding energies by up to 7%, though the cases that depend most on the k-mesh weren't among them. In 4 cases VASP, on the same structures, differed by up to 0.02 eV in the barrier (at most 8%) and up to 0.13 eV in the binding energy (29% of that one).", "definitions": "A minimum counts if the guest has pulled none of the sheet's atoms from its place and lies within 3.3 Å of the defect's axis, or else only where no other was found. A landing is the lowest such one that an atom dropped from that side relaxed into, which can lie within the sheet, or at which the proposed paths stopped at over 0.5 Å from the middle on that side, if the way from there has the same top. A barrier is the path's top over that landing, so it leaves out the energy to get away again afterwards. The binding energy is the free atom's and the empty sheet's, less that of the deepest minimum that counts, which needn't lie on the path. A height is over the sheet's middle plane, as that lies about the atom. The solid metal is hcp Sc.", "doubts": ["Some of these results are doubtful; see the notes after them."], "empty_sheet": {"cell": "B36N36", "unstrained_lattice_constant_A": 2.499, "faces_are_alike": false, "widest_straight_channel_radius_to_the_nuclei_A": 1.52, "buckling_A": 1.64, "cell_moment_muB": {"r²SCAN+rVV10": 0.0, "HSE06+rVV10": 0.0, "rev-vdW-DF2": 0.0, "RPBE": 0.0}, "highest_filled_and_lowest_empty_level_from_the_upper_vacuum_eV": {"r²SCAN+rVV10": [-5.66, -1.74], "HSE06+rVV10": [-6.22, -1.52]}, "about": "This is the lowest form that was found from starts near the plain cut. One whose atoms have hopped to other sites could be lower.", "largest_move_as_the_opening_relaxed_A": 0.89}, "free_atom_moment_muB": {"r²SCAN+rVV10": 1.0, "HSE06+rVV10": 1.0, "rev-vdW-DF2": 1.0, "RPBE": 1.0}, "outcome": "A trap lies on the path, out of which the atom has to climb about 3.9 eV in r²SCAN+rVV10, more than the barrier from above. On the way from below the atom meets a trap, out of which it has to climb about 3.6 eV in r²SCAN+rVV10, more than the barrier from that side. The highest hop stays outside the sheet, on one face, so the crossing itself is easier than the barrier. In its deepest minimum the guest has opened a bond of the sheet, and pushed one N 2.3 Å from its site. That minimum still counts, as each atom keeps at least half of its bonds.", "energies": {"barrier_from_above_eV": {"r²SCAN+rVV10": 3.6, "HSE06+rVV10": 3.56, "rev-vdW-DF2": 3.04, "RPBE": 3.09}, "barrier_from_below_eV": {"r²SCAN+rVV10": 0.39, "HSE06+rVV10": 0.67, "rev-vdW-DF2": 0.39, "RPBE": 0.39}, "binding_energy_eV": {"r²SCAN+rVV10": 5.0, "HSE06+rVV10": 4.42, "rev-vdW-DF2": 4.57, "RPBE": 4.01}, "top_over_the_free_atom_eV": {"r²SCAN+rVV10": -1.14, "HSE06+rVV10": -0.6, "rev-vdW-DF2": -1.24, "RPBE": -0.49}, "top_over_the_deepest_minimum_eV": {"r²SCAN+rVV10": 3.86, "HSE06+rVV10": 3.82, "rev-vdW-DF2": 3.32, "RPBE": 3.52}, "deepest_minimum_over_the_solid_metal_eV": {"r²SCAN+rVV10": -0.8}, "top_over_the_solid_metal_eV": {"r²SCAN+rVV10": 3.06}, "deepest_minimum_over_an_adatom_on_the_perfect_sheet_eV": {"r²SCAN+rVV10": -4.35, "HSE06+rVV10": -4.13, "rev-vdW-DF2": -4.03, "RPBE": -4.08}, "top_over_an_adatom_on_the_perfect_sheet_eV": {"r²SCAN+rVV10": -0.49, "HSE06+rVV10": -0.31, "rev-vdW-DF2": -0.71, "RPBE": -0.55}}, "agreement": {"barrier_from_above": "The 4 functionals span 0.56 eV (16% of r²SCAN+rVV10's value), and agree on the sign.", "binding_energy": "The 4 functionals span 0.99 eV (20% of r²SCAN+rVV10's value), and agree on the sign.", "top_over_the_free_atom": "The 4 functionals span 0.75 eV (66% of r²SCAN+rVV10's value), and agree on the sign."}, "landing_from_above": {"height_A": 0.87, "nearest_neighbours_A": {"N": [1.98, 1.99, 2.26], "B": [2.45, 2.47, 2.47, 2.69, 2.7]}, "guest_hirshfeld_moment_muB": 0.18, "guest_bader_charge_e": 1.83, "sheet_bonds_opened": ["B–N from 1.46 to 3.18 Å", "N–N from 1.45 to 3.02 Å"], "largest_move_of_a_sheet_atom_A": 2.12, "cell_moment_muB": {"r²SCAN+rVV10": 1.0, "HSE06+rVV10": 1.0, "rev-vdW-DF2": 1.0, "RPBE": 1.0}, "highest_filled_and_lowest_empty_level_from_the_upper_vacuum_eV": {"r²SCAN+rVV10": [-3.89, -2.65], "HSE06+rVV10": [-4.25, -2.48]}}, "landing_from_below": {"height_A": -1.8, "nearest_neighbours_A": {"N": [2.21, 2.32, 2.51], "B": [2.25, 2.43, 2.55]}, "guest_hirshfeld_moment_muB": 0.85, "guest_bader_charge_e": 0.99, "largest_move_of_a_sheet_atom_A": 1.55, "cell_moment_muB": {"r²SCAN+rVV10": 1.0, "HSE06+rVV10": 1.0, "rev-vdW-DF2": 1.0, "RPBE": 1.0}, "highest_filled_and_lowest_empty_level_from_the_upper_vacuum_eV": {"r²SCAN+rVV10": [-3.63, -2.68], "HSE06+rVV10": [-3.81, -2.25]}}, "deepest_minimum": {"height_A": -1.33, "nearest_neighbours_A": {"N": [1.97, 2.01, 2.15], "B": [2.33, 2.7, 2.73]}, "guest_hirshfeld_moment_muB": 0.33, "guest_bader_charge_e": 1.78, "sheet_bonds_opened": ["B–N from 1.46 to 2.92 Å", "N–N from 1.45 to 2.81 Å"], "largest_move_of_a_sheet_atom_A": 2.26, "cell_moment_muB": {"r²SCAN+rVV10": 1.0, "HSE06+rVV10": 1.0, "rev-vdW-DF2": 1.0, "RPBE": 1.0}, "highest_filled_and_lowest_empty_level_from_the_upper_vacuum_eV": {"r²SCAN+rVV10": [-4.53, -2.79], "HSE06+rVV10": [-4.99, -2.74]}}, "top_of_the_path": {"height_A": -1.85, "nearest_neighbours_A": {"N": [2.06, 2.28, 2.57], "B": [2.29, 2.55, 2.6]}, "guest_hirshfeld_moment_muB": 0.96, "guest_bader_charge_e": 1.1, "largest_move_of_a_sheet_atom_A": 1.51, "cell_moment_muB": {"r²SCAN+rVV10": 1.0, "HSE06+rVV10": 1.0, "rev-vdW-DF2": 1.0, "RPBE": 1.0}, "highest_filled_and_lowest_empty_level_from_the_upper_vacuum_eV": {"r²SCAN+rVV10": [-3.9, -2.94], "HSE06+rVV10": [-4.08, -2.56]}, "energy_of_bending_the_sheet_alone_eV": 1.97}, "path": {"about": "From above to below, in r²SCAN+rVV10. Energies count from the landing from above, and the images' include the smearing's entropy.", "steps": [{"minimum_eV": 0.0, "height_A": 0.87, "nearest_neighbours_A": {"N": [1.98, 1.99, 2.26], "B": [2.45, 2.47, 2.47, 2.69, 2.7]}}, {"hop": "climbed", "top_eV": 0.55, "images_height_A": [0.87, 0.68, -0.15, -1.01, -1.33], "images_eV": [0.0, 0.08, 0.55, 0.21, -0.26], "images_cell_moment_muB": [1.0, 1.0, 1.0, 1.0, 1.0]}, {"minimum_eV": -0.26, "height_A": -1.33, "nearest_neighbours_A": {"N": [1.97, 2.01, 2.15], "B": [2.33, 2.7, 2.73]}}, {"hop": "not climbed, as it looked far lower than the highest"}, {"minimum_eV": 0.07, "height_A": -1.76, "nearest_neighbours_A": {"N": [1.98, 1.99, 2.33], "B": [2.38]}}, {"hop": "climbed", "top_eV": 3.6, "images_height_A": [-1.76, -1.75, -1.85, -1.79, -1.76, -1.63, -1.81, -1.8], "images_eV": [0.07, 0.1, 3.6, 3.24, 3.45, 1.52, 3.34, 3.22], "images_cell_moment_muB": [1.0, 1.0, 1.0, 1.0, 1.0, 1.0, 1.0, 1.0], "its_dips_relaxed": [{"minimum_eV": 3.22, "height_A": -1.8, "nearest_neighbours_A": {"N": [2.21, 2.32, 2.51], "B": [2.25, 2.43, 2.55]}}, {"minimum_eV": 0.0, "height_A": -0.87, "nearest_neighbours_A": {"N": [1.98, 1.99, 2.26], "B": [2.45, 2.47, 2.47, 2.69, 2.7]}}]}, {"minimum_eV": 3.22, "height_A": -1.8, "nearest_neighbours_A": {"N": [2.21, 2.32, 2.51], "B": [2.25, 2.43, 2.55]}}], "crosses_this_far_from_the_axis_A": 0.4}, "structures": {"about": "Cartesian positions in Å, from r²SCAN+rVV10, of the guest and of 24 of the sheet's atoms about its way.", "cell": [[14.996, 0.0, 0.0], [-7.498, 12.987, 0.0], [0.0, 0.0, 14.0]], "empty": ["B -0.38 -0.44 -0.41", "N 0.29 0.62 0.12", "B -1.72 2.45 0.18", "N -0.36 1.90 0.38", "B 1.82 -3.98 -0.34", "B 0.43 -1.92 -0.59", "N 1.75 -2.51 -0.36", "B 1.76 0.66 0.34", "N 2.94 -0.26 0.14", "B 0.75 2.72 0.72", "N 1.98 1.99 0.79", "B 2.96 -1.73 -0.09", "N -4.33 -0.40 -0.32", "B -3.17 -4.06 -0.45", "N -1.92 -4.80 -0.48", "B -4.41 -1.85 -0.41", "N -3.21 -2.63 -0.62", "B -3.01 0.27 -0.32", "N -1.82 -0.55 -0.58", "N -2.97 1.72 -0.06", "B -0.67 -4.13 -0.63", "N 0.61 -4.77 -0.45", "B -1.95 -1.98 -0.74", "N -0.71 -2.74 -0.86"], "landing_from_above": ["Sc -0.06 -0.01 0.11", "B 0.64 -0.92 -2.09", "N 1.08 0.30 -1.82", "B -1.87 2.54 0.10", "N -0.60 1.89 0.13", "B 1.84 -3.98 -0.16", "B 0.50 -2.13 -1.02", "N 1.83 -2.56 -0.53", "B 2.08 0.66 -0.89", "N 3.14 -0.29 -0.50", "B 0.62 2.60 0.05", "N 1.89 1.88 -0.11", "B 3.08 -1.77 -0.46", "N -4.41 -0.37 -0.02", "B -3.17 -3.98 0.15", "N -1.91 -4.70 0.21", "B -4.42 -1.81 0.02", "N -3.19 -2.57 -0.04", "B -3.13 0.34 -0.12", "N -1.95 -0.44 -0.32", "N -3.12 1.79 0.02", "B -0.68 -4.02 -0.03", "N 0.60 -4.70 0.00", "B -1.97 -1.86 -0.29", "N -0.71 -2.62 -0.39"], "landing_from_below": ["Sc -0.65 -1.23 -1.34", "B -0.26 -0.36 0.70", "N 0.25 0.52 -0.34", "B -1.72 2.43 -0.23", "N -0.38 1.86 -0.50", "B 1.83 -3.96 0.30", "B 0.46 -1.82 0.73", "N 1.77 -2.49 0.37", "B 1.77 0.62 -0.42", "N 2.95 -0.27 -0.19", "B 0.74 2.70 -0.71", "N 1.98 1.98 -0.76", "B 2.98 -1.73 0.08", "N -4.33 -0.40 0.32", "B -3.18 -4.05 0.45", "N -1.92 -4.78 0.43", "B -4.42 -1.85 0.43", "N -3.22 -2.63 0.64", "B -3.01 0.27 0.31", "N -1.80 -0.55 0.56", "N -2.98 1.71 0.04", "B -0.67 -4.10 0.52", "N 0.61 -4.75 0.39", "B -1.97 -1.97 0.71", "N -0.72 -2.69 0.69"], "deepest_minimum": ["Sc -1.01 0.76 -1.99", "B 0.58 -0.93 -1.99", "N 1.09 0.30 -1.97", "B -1.86 2.59 -0.19", "N -0.61 2.00 -0.51", "B 1.85 -3.99 0.00", "B 0.57 -2.13 -0.86", "N 1.85 -2.59 -0.38", "B 2.02 0.60 -0.89", "N 3.10 -0.32 -0.48", "B 0.63 2.62 -0.20", "N 1.90 1.91 -0.28", "B 3.07 -1.78 -0.36", "N -4.41 -0.36 -0.06", "B -3.15 -3.97 0.22", "N -1.91 -4.70 0.28", "B -4.40 -1.81 0.04", "N -3.16 -2.55 -0.01", "B -3.15 0.31 -0.35", "N -2.02 -0.47 -0.75", "N -3.12 1.80 -0.31", "B -0.67 -4.00 0.05", "N 0.60 -4.70 0.14", "B -1.94 -1.86 -0.41", "N -0.69 -2.63 -0.38"], "top_of_the_path": ["Sc -0.79 -1.23 -1.54", "B -0.22 -0.36 0.50", "N 0.33 0.26 -0.67", "B -1.77 2.49 -0.42", "N -0.50 1.94 -0.83", "B 1.84 -3.95 0.29", "B 0.50 -1.83 0.63", "N 1.79 -2.49 0.34", "B 1.80 0.55 -0.54", "N 2.98 -0.30 -0.26", "B 0.69 2.68 -0.74", "N 1.95 1.95 -0.72", "B 3.01 -1.75 0.03", "N -4.31 -0.39 0.24", "B -3.17 -4.04 0.47", "N -1.91 -4.77 0.45", "B -4.40 -1.83 0.38", "N -3.20 -2.60 0.59", "B -3.01 0.30 0.17", "N -1.77 -0.52 0.40", "N -3.00 1.73 -0.11", "B -0.66 -4.09 0.48", "N 0.62 -4.74 0.37", "B -1.95 -1.94 0.62", "N -0.70 -2.67 0.59"]}, "notes_on_the_results": {"doubts": ["With the guest taken out of its deepest minimum, the rotated bond turned back, which gains 7.2 eV. It hadn't while the guest was there."]}, "run_times": ["relaxation with r²SCAN+rVV10 in our DFT code (2 atoms): 4 s on 8 vCPUs (AMD EPYC).", "starting structures, relaxed by the learned potential PET-MAD-S 1.6 (72 atoms): 128 s on 4 vCPUs (AMD EPYC).", "r²SCAN+rVV10 relaxations in our DFT code, with searches for lower electronic states, 18 runs (72 to 73 atoms): 30 to 537 s each on 16 vCPUs (AMD EPYC, Intel Xeon).", "a search for resting places and paths, by the learned potential PET-MAD-S 1.6 (73 atoms): 1,430 s on 8 vCPUs (Intel Xeon).", "r²SCAN+rVV10 climbing elastic band in our DFT code, with a search for lower electronic states at its top, 2 runs (73 atoms): 557 to 2,502 s each on 16 vCPUs (Intel Xeon).", "single points in our DFT code, with searches for lower electronic states, by r²SCAN+rVV10, rev-vdW-DF2, RPBE, 6 runs (1 to 73 atoms): 46 to 281 s each on 16 vCPUs (AMD EPYC, Intel Xeon).", "HSE06+rVV10 single point in our DFT code, started from r²SCAN+rVV10's, with searches for lower electronic states, 4 runs (73 atoms): 19 to 25 s each on one H100.", "single points in our DFT code, with searches for lower electronic states, by r²SCAN+rVV10 (72 atoms): 77 s on 16 vCPUs (AMD EPYC).", "HSE06+rVV10 single point in our DFT code, started from r²SCAN+rVV10's, with searches for lower electronic states, 2 runs (1 to 72 atoms): 18 to 19 s each on one H200.", "r²SCAN+rVV10 relaxation of the solid metal in our DFT code (2 atoms): 41 s on 8 vCPUs (Intel Xeon)."]}